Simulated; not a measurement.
{"formula": "K3AuO", "space_group": "Pm-3m", "property": "Seebeck coefficient against doping and temperature", "of": {"carriers": "electrons"}, "method": {"name": "Boltzmann equation at a constant relaxation time, on r²SCAN's bands with spin–orbit coupling and without rVV10", "program": "The DFT code and BoltzTraP2 26.3.1", "known_error": "In our tests on 18 doped crystals with gaps under 1 eV in r²SCAN, it missed 76 measured coefficients by 24 μV/K in the median, and nine in ten by under 100."}, "notes": ["BoltzTraP2 interpolated the bands from 116 k-points that symmetry leaves distinct, and misses further points near the edges by about 1 meV.", "Each mass is that of one parabolic band with as many electrons and the same conductivity or Seebeck coefficient. Those are of the electrons alone, and count the undoped crystal's own among them.", "While one sign of carrier conducts, the coefficient depends on how the relaxation time changes with energy, and not on its length. The second set of values has scattering in proportion to the density of states, which in doped crystals missed measurements by more, nearly always falling short, and sometimes had the wrong sign.", "The highest power factor is sought among the dopings of 10¹⁷ to 10²¹ per cm³ that give the coefficient the carriers' own sign, and leave the Fermi level within 0.5 eV of the gap.", "Doping only moves the Fermi level in the static crystal's bands, which is crude at 10²¹ per cm³. Phonon drag and polarons are left out, and whether the crystal can be so doped or so heated isn't calculated."], "caution": "Some of these results are doubtful; see the notes after them.", "values": {"net_doping_per_cm3": [1e+18, 1e+19, 1e+20, 1e+21], "seebeck_coefficient_microvolt_per_K": {"300 K": [-477, -282, -115, -33], "600 K": [-465, -374, -191, -64], "900 K": [-258, -309, -240, -92]}, "seebeck_coefficient_with_scattering_by_density_of_states_microvolt_per_K": {"300 K": [-422, -230, -75, -11], "600 K": [-481, -318, -137, -24], "900 K": [-351, -323, -181, -39]}, "conductivity_over_relaxation_time_1e18_per_ohm_m_s": {"300 K": [0.068, 0.68, 6.4, 51], "600 K": [0.095, 0.63, 6.1, 50], "900 K": [0.78, 1.1, 5.8, 48]}, "undoped_seebeck_coefficient_microvolt_per_K": {"600 K": -364, "900 K": -248}, "undoped_seebeck_coefficient_with_scattering_by_density_of_states_microvolt_per_K": {"600 K": -526, "900 K": -354}, "undoped_conductivity_over_relaxation_time_1e18_per_ohm_m_s": {"600 K": 0.059, "900 K": 0.76}, "undoped_carriers_of_each_sign_per_cm3": {"600 K": 7.8e+17, "900 K": 1.1e+19}, "fermi_level_above_the_conduction_band_bottom_eV": {"300 K": [-0.08, -0.02, 0.08, 0.34], "600 K": [-0.2, -0.09, 0.05, 0.33], "900 K": [-0.18, -0.15, 0.0, 0.31]}, "conductivity_mass_in_electron_masses": {"300 K": [0.41, 0.42, 0.44, 0.55], "600 K": [0.45, 0.45, 0.46, 0.56], "900 K": [0.48, 0.48, 0.49, 0.59]}, "seebeck_mass_in_electron_masses": {"300 K": [0.88, 0.88, 0.92, 1.1], "600 K": [0.93, 0.93, 0.95, 1.1], "900 K": [0.98, 0.98, 0.99, 1.1]}, "highest_power_factor_over_relaxation_time_1e10_W_per_m_K2_s": {"300 K": 8.5, "600 K": 24, "900 K": 44}, "doping_at_that_power_factor_per_cm3": {"300 K": 8e+19, "600 K": 3e+20, "900 K": 5e+20}, "seebeck_coefficient_at_that_power_factor_microvolt_per_K": {"300 K": -131, "600 K": -129, "900 K": -134}, "gap_of_these_bands_eV": 0.63}, "structure": {"cell": {"a": 5.177}, "sites": [["K", "3c", 0, 0.5, 0.5], ["Au", "1a", 0, 0, 0], ["O", "1b", 0.5, 0.5, 0.5]], "relaxed_in": "r²SCAN+rVV10", "starting_structure": "a measured one from the Crystallography Open Database"}, "ground_state": {"method": "r²SCAN+rVV10", "program": "dft", "energy_above_hull_meV_per_atom": 31, "magnetic_order": "none"}, "notes_on_the_results": {"notes": ["The undoped crystal's own electrons and holes change the coefficient by 10 μV/K or more up to 10¹⁸ per cm³ at 600 K and up to 10¹⁹ at 900 K, and the second set's often at heavier doping and lower temperature too. Those values hang on the gap, and on giving electrons and holes the same relaxation time. r²SCAN usually makes a gap too narrow. HSE06 gives these bands a gap of 1.39 eV.", "The bands have a gap of 0.63 eV, against a gap of 0.69 eV without spin–orbit coupling.", "Within 0.3 eV of their bottom, the conduction bands have minima at X (3 valleys). Valleys with a barrier of under 15 meV between them count as one.", "The undoped values hang on the gap, and the coefficient above all on the assumption that electrons and holes have the same relaxation time. At 300 K the gap is too wide for the sums to give them.", "The remaining notes are on the crystal's structure and ground state.", "Learned potentials relaxed some other structures of this formula and put them higher, and DFT didn't calculate them, so one may still be lower.", "In our tests on compounds of Rh, Ir, Pd, Pt or Au with oxygen or a halogen, so narrow a gap in r²SCAN+rVV10 was typically 45 to 65% narrower than HSE06's, which may itself be too wide."]}, "run_times": {"this_property": ["r²SCAN single point, 2 runs (5 atoms): 5 s (5×5×5 k-mesh) and 6 s (7×7×7 k-mesh) on 4 vCPUs (AMD EPYC).", "r²SCAN single point with band energies, 2 runs (5 atoms, 256 k-points): 8 s (bands at 45 k-points) and 8 s (bands at 6 k-points) on 4 vCPUs (AMD EPYC).", "r²SCAN+SOC single point with band energies, 2 runs (5 atoms, 128 k-points): 19 s (bands at 20 k-points) and 19 s (bands at 29 k-points) on 4 vCPUs (Intel Xeon).", "r²SCAN+SOC single point with band energies (5 atoms, 128 k-points, bands at 103 k-points): 12 s on 16 vCPUs (Intel Xeon).", "BoltzTraP2, band interpolation and Boltzmann transport (5 atoms, 5 bands, 116 irreducible k-points): 4 s on 4 vCPUs (AMD EPYC).", "BoltzTraP2, band interpolation and search for valleys (5 atoms, 5 bands, 116 irreducible k-points): 3 s on 4 vCPUs (AMD EPYC).", "Together these used 8.0 vCPU-minutes."]}}